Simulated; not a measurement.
{"formula": "U4Re7Si6", "space_group": "Im-3m", "property": "electric field gradients and quadrupole couplings", "method": {"name": "r²SCAN", "program": "dft", "known_error": "In our tests on 74 crystals, none a known magnet or with a U, 83 quadrupole couplings lay typically 10% from the measured ones, but small ones can be far off, and in four salts with nearly degenerate d orbitals Fe's Mössbauer splittings were mostly 1.6 to 3 times too large."}, "notes": ["The gradients are for atoms at rest. Vzz is the tensor's principal value of largest size. A coupling is the size of eQVzz/h, for the isotope's tabulated quadrupole moment Q (Stone, IAEA, INDC(NDS)-0833, 2021). A site's number counts its element's sites in the structure's order. The gradients are calculated with harder PAW data than usual, which can change the gradients at elements other than Re by about a tenth.", "Spin–orbit coupling is left out, which can move the gradients at and beside U and Re. In our tests it moved some heavy elements' by next to nothing, and Bi's in Bi₂Se₃ by over half.", "The gradients are those of the magnetic state, whose order, uneven filling of the orbitals or slight distortion can give a site a gradient or an asymmetry that the structure's symmetry forbids. Where it makes a site's atoms differ, the largest is given. An NQR line leaves out the hyperfine field of that order, which would split it.", "The remaining notes are on the crystal's structure and ground state.", "A partly filled 5f shell has several states in r²SCAN, and a calculation can end in one that is up to 0.1 eV per atom above the lowest, with another gap and another ranking of the magnetic orders. In our tests, r²SCAN's volumes for metals with moments on uranium ran from 4% too small to 7% too large.", "DFT can miss strong correlation in the 5f bands of uranium, so the real states at the Fermi level may be quite different.", "r²SCAN can give a metal moments that are too large, or that the real one lacks, and can choose the wrong order."], "caution": "Some of these results are doubtful; see the notes after them.", "values": {"sites": {"U": {"Vzz_1e21_V_per_m2": null}, "Re1": {"Vzz_1e21_V_per_m2": 0.0}, "Re2": {"Vzz_1e21_V_per_m2": -12.4, "asymmetry": 0.0, "Vzz_axis": "along ⟨100⟩", "isotope": "187Re", "quadrupole_coupling_size_MHz": 580, "highest_NQR_line_MHz": 174}, "Si": {"Vzz_1e21_V_per_m2": 0.37, "asymmetry": 0.0}}}, "structure": {"cell": {"a": 8.224}, "sites": [["U", "8c", 0.25, 0.25, 0.25], ["Re", "2a", 0, 0, 0], ["Re", "12d", 0.25, 0, 0.5], ["Si", "12e", 0.3115, 0, 0]], "relaxed_in": "r²SCAN", "starting_structure": "a measured one from the Crystallography Open Database"}, "ground_state": {"method": "r²SCAN", "program": "dft", "energy_above_hull_meV_per_atom": 0, "magnetic_order": "ferromagnetic"}, "notes_on_the_results": {"notes": ["In 10²¹ V/m², Vzz comes out as +28.8 (asymmetry 0.00) at U. That isn't given as a value, since the f shell may be partly filled, and this calculation can't be relied on for which of its orbitals are filled.", "By Löwdin's projections, Re2's d orbitals hold 5.99 electrons, and dxy + dx²−y² − (dxz + dyz)/2 − dz² is +0.03, with z along the axis of Vzz. These counts move charge from anions to cations, so they compare only between sites with like neighbours, and to about 0.03 electron. A positive imbalance makes Vzz more positive, but uneven p orbitals, which aren't counted, often outweigh it.", "At Si, a coarser mesh of k-points may change the gradient by up to a quarter, or by 0.04 × 10²¹ V/m² where it is small.", "The remaining notes are on the crystal's structure and ground state.", "The ground state's moments on uranium are the spins alone, without the orbital moments that spin–orbit coupling brings. The real moments on uranium, and their order, may be quite different, and in many such metals they vanish.", "Spin–orbit coupling takes the ground state's density of states at the Fermi level from 0.51 to 0.61 per eV per atom.", "Spin–orbit coupling takes the ground state's largest spin moment from 0.75 to 0.51 μB."]}, "run_times": {"this_property": ["r²SCAN single point with electric field gradients, 2 runs (17 atoms, spin-polarised, 800 eV cutoff): 53 s (7×7×7 k-mesh) and 2.0 min (9×9×9 k-mesh) on 16 vCPUs (AMD EPYC).", "r²SCAN single point (17 atoms, 7×7×7 k-mesh, spin-polarised): 37 s on 16 vCPUs (AMD EPYC).", "Together these used 57 vCPU-minutes."]}}